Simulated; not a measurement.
{"formula": "C10H8N12O2Zn2", "space_group": "C2/c", "property": "refractive index and optical absorption", "method": {"name": "r²SCAN+rVV10 by independent particles, moved to HSE06's gap, without excitons, local fields, phonons or spin–orbit coupling", "program": "dft", "known_error": "In our tests on 54 crystals with direct gaps over 1.2 eV, it missed the refractive index measured below the gap by 3% on average, while Abbe numbers were about a quarter too high, and absorption near the edge was often only half the measured."}, "notes": ["Local fields, which are strong in a molecule or a molecular ion, would lower the index most along its bonds, and can halve the birefringence, though they hardly changed a carbonate's.", "The onsets share the error of HSE06's gap. In our tests on 150 semiconductors to which it gave 1 to 4 eV, HSE06 missed the measured gap by 0.3 eV on average, and was up to about 1 eV too narrow in ionic ones.", "Coordinates of k are in the reciprocal axes of the conventional cell.", "The remaining notes are on the crystal's structure and ground state.", "The gap in r²SCAN+rVV10 is typically 20 to 30% too narrow, by our tests."], "caution": "The crystal's structure or ground state is in some doubt; see the notes after the results.", "values": {"refractive_index_at_long_wavelengths": 1.83, "electronic_permittivity": 3.36, "refractive_index_at_589_nm": 1.89, "refractive_index_at_589_nm_by_polarisation": {"along a": 1.59, "perpendicular to the ab plane": 1.99, "along b": 2.06}, "birefringence_at_long_wavelengths": 0.404, "birefringence_at_589_nm": 0.465, "abbe_number": 19, "onset_of_direct_absorption_at_1_per_μm_eV": 3.83, "onset_above_band_gap_eV": 0.13, "onset_of_direct_absorption_at_10_per_μm_eV": 3.91, "direct_absorption_at_589_nm_per_μm": 0, "efficiency_of_an_ideal_solar_cell_0.5_μm_thick_by_direct_absorption_percent": 0.3}, "structure": {"cell": {"a": 11.778, "b": 12.369, "c": 10.364, "beta": 115.52}, "sites": [["Zn", "8f", 0.1615, 0.1234, 0.3794], ["C", "8f", 0.0352, 0.3639, 0.8243], ["C", "8f", 0.0378, 0.4414, 0.3246], ["C", "8f", 0.0719, 0.4604, 0.8982], ["C", "8f", 0.0836, 0.3383, 0.3944], ["C", "8f", 0.1555, 0.0334, 0.645], ["O", "8f", 0.1625, 0.3287, 0.5269], ["N", "8f", 0.0462, 0.2483, 0.3187], ["N", "8f", 0.1361, 0.0876, 0.986], ["N", "8f", 0.1402, 0.1378, 0.0956], ["N", "8f", 0.1446, 0.0206, 0.5117], ["N", "8f", 0.1515, 0.0646, 0.1984], ["N", "8f", 0.1736, 0.1281, 0.7144], ["H", "8f", 0.0618, 0.2882, 0.8828], ["H", "8f", 0.127, 0.4609, 0.0131], ["H", "8f", 0.1595, 0.1305, 0.8046], ["H", "8f", 0.1588, 0.1971, 0.6562]], "relaxed_in": "r²SCAN+rVV10", "starting_structure": "a measured one from the Crystallography Open Database"}, "ground_state": {"method": "r²SCAN+rVV10", "program": "dft", "energy_above_hull_meV_per_atom": 204, "magnetic_order": "none"}, "notes_on_the_results": {"notes": ["Every transition is moved up by 0.83 eV, which makes the least direct gap 3.71 eV, as in HSE06. That is also its band gap, to within 0.02 eV.", "The transition across r²SCAN+rVV10's least direct gap, at the zone-boundary point k = (0, 1, 0), is forbidden or nearly so: its Kane energy 2|p|²/m is under 0.01 eV. The first transition at that point whose mean Kane energy is 1 eV or more lies 1.64 eV higher.", "Some polarisation reaches 1 per μm at 3.76 eV, and at 4.24 eV all of them do, a spread of 0.48 eV. The first polarisation lies at 55° from a and the last at 14° from a, 69° apart.", "Up to 11 eV, the mean ε₂, smoothed by 0.1 eV, has 5 peaks, of which the lowest in energy and the most prominent are 2.5 at 4.1 eV, 5.0 at 5.4 eV, 2.9 at 7.5 eV and 2.8 at 8.7 eV.", "The remaining notes are on the crystal's structure and ground state.", "Its volume ends 5% smaller than in the measured structure from which it began."]}, "run_times": {"this_property": ["HSE06 single point with band energies (68 atoms, 18 k-points, bands at 5 k-points): 41 s on 32 vCPUs (AMD EPYC).", "r²SCAN+rVV10 single point with independent-particle optics (68 atoms, 32 k-points, 16-point k-mesh for the optics, 309 bands, k·p interpolation between the k-points): 41 s on 16 vCPUs (AMD EPYC).", "r²SCAN+rVV10 single point with independent-particle optics (68 atoms, 32 k-points, 1 k-point for the optics, 95 empty bands): 43 s on 16 vCPUs (AMD EPYC).", "Together these used 44 vCPU-minutes."]}}